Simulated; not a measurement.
{"formula": "AuIn2", "space_group": "Fm-3m", "property": "phonon-limited electrical resistivity", "method": {"name": "Harmonic phonons and their coupling to the electrons by linear response in r²SCAN, without spin–orbit coupling, and then the Boltzmann equation, whose result our own script scales to the converged plasma energy", "program": "dft", "known_error": "In our tests it gave 0.35 to 1.6 times the measured resistivities of 37 compounds, and typically 0.85 times."}, "notes": ["The mesh of phonons stands for a supercell 14 Å wide. The electrons' smearing of 0.4 eV, with which the phonons were calculated, can hide a weak charge-density wave. For the sums over the Fermi surface, the phonons and their coupling were interpolated onto a much denser mesh.", "The wire is a square one along an edge of the cubic cell, whose walls scatter every electron diffusely. Wires in other directions may differ: in our two tests on cubic metals, they gave up to 7% more in NiAl, and about twice as much in ReO₃.", "Spin–orbit coupling is left out, which may matter with Au.", "In our tests on 20 superconductors, λ in r²SCAN was typically 1.5 times the value inferred from experiment."], "caution": "Some of these results are doubtful; see the notes after them.", "structure": {"cell": {"a": 6.571}, "sites": [["Au", "4a", 0, 0, 0], ["In", "8c", 0.25, 0.25, 0.25]], "relaxed_in": "r²SCAN", "starting_structure": "a measured one from the Crystallography Open Database"}, "values": {"resistivity_300K_microohm_cm": 7.8, "resistivity_rise_300K_percent_per_K": 0.34, "resistivity_77K_microohm_cm": 1.7, "resistivity_of_8nm_wire_along_best_of_three_axes_300K_microohm_cm": 20, "current_weighted_mean_free_path_300K_nm": 15, "drude_lifetime_300K_fs": 11, "electronic_thermal_conductivity_by_wiedemann_franz_300K_W_per_m_K": 94, "plasma_energy_eV": 7.5, "root_mean_square_fermi_speed_1e6_m_per_s": 1.25, "states_of_both_spins_at_fermi_level_per_eV_per_atom": 0.33, "electron_phonon_coupling_lambda": 0.41, "transport_electron_phonon_coupling": 0.38, "phonon_energy_below_which_half_of_the_transport_coupling_lies_meV": 9.1, "phonon_energy_below_which_half_of_the_resistivity_at_77K_lies_meV": 7.4}, "measured": ["The measured resistivity is 8 μΩ cm, at 295 K (quoted by Longo, thesis, 1968).", "A measured resistivity includes scattering by defects, and in a magnet by spins.", "Measured: resistivity 6.3 μΩ cm (273 K)."], "ground_state": {"method": "r²SCAN", "program": "dft", "energy_above_hull_meV_per_atom": 0, "magnetic_order": "none"}, "notes_on_the_results": {"notes": ["In μΩ cm, the resistivity is 1207 times the transport coupling, λ_tr, over the square of the plasma energy in eV, times 0.99 for how fully 300 K excites the phonons, and times 0.99 for the rest: the current favours the states that scatter least, and the bands change within kT of the Fermi level. The rise with temperature and the value at 77 K are by Ziman's formula, which at 77 K lay 10 to 80% above the full Boltzmann equation in our tests.", "The mean free path isn't scaled to the converged plasma energy, and its convergence with the mesh for the Fermi surface wasn't checked. With an eighth of the points on the mesh for the Fermi surface, the resistivity comes out within 1%, and the wire's differs by under 1%. The full mesh's density of states is within 3% of the converged one. The phonons' own mesh wasn't refined. The phonons were calculated directly at none of the wavevectors that would double the primitive cell, so an instability there could be missed."]}, "run_times": {"this_property": ["r²SCAN single point (3 atoms, 5×5×5 k-mesh): 6 s on 4 vCPUs (Intel Xeon).", "r²SCAN relaxation, 2 runs (3 atoms, 4 steps): 5 s (8×8×8 k-mesh) and 8 s (14×14×14 k-mesh) on 4 vCPUs (Intel Xeon).", "r²SCAN DFPT electron–phonon coupling with its ground state, Boltzmann resistivity and Eliashberg equations (3 atoms, 9×9×9 k-mesh, 3×3×3 q-mesh, 26×26×26 fine k- and q-mesh): 4.4 min on 16 vCPUs (AMD EPYC).", "Together these used 71 vCPU-minutes."]}}